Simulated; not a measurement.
{"material": "amorphous SiO₂/largely crystalline HfO₂ with an oxide layer of 75% Sc and 25% Gd", "family": "dipole layers between amorphous silica and largely crystalline hafnia", "design": {"dopant": "Sc", "codopant": "Gd", "share": 25}, "added_cations_1e14_per_cm2": {"Gd": 1.81, "Sc": 5.44}, "method": "Learned potentials made this structure. NEP89 quenched the two films, and PET-MAD relaxed them, and then, with every mass set to 25 u, melted the middle of the stack at 5000 K, held it at 3200 K for 4.5 ps, cooled it to 1400 K in 9 ps and then to 100 K, and relaxed it. r²SCAN in VASP at 420 eV (PAW, Γ point, dipole correction) then relaxed it for up to 12 steps, towards 0.12 eV/Å. Atoms tagged 0 stayed where the potentials put them, and those tagged 2 moved as one body. A threshold shift is the vacuum step of a blank, which is the same stack with a layer of HfO₂, less this stack's. The learned potential is poor for open 4f shells, so it melted Y in place of Gd, and only the DFT relaxation tells the two apart. There Gd is trivalent, with its 4f electrons held in the core, so their levels are left out of the gap. Our DFT code has no PAW file of Eu, Gd or Yb with 4f in the core, so VASP calculated these cells. The undoped ones are our DFT code's.", "check_against_measurements": "This method missed its check: for six elements, differences between mean shifts were 0.32 V off, where 0.25 was allowed and predicting no change gives 0.44. That supports a large change's direction, and not its size. The other quantities are unchecked. Measured with Gd alone, in other stacks: about −0.35 V from a cap of unknown dose, though +0.11 V without the gate's silicon overlayer (Caraveo-Frescas et al., Applied Physics Letters, 2012). Measured with Sc alone, in other stacks: −0.05 V for a whole film of its oxide, with fixed charge taken out (Adachi et al., ECS Transactions 11(4), 157, 2007).", "limits": "There is no silicon channel, gate metal or fixed charge, and the layer was put at the interface by hand. The potentials have no explicit long-range electrostatics. PET-MAD's energies favour large dipoles more than r²SCAN's do, so it probably exaggerates differences between layers. The slab's free faces can set its gap. The melt's height is fixed by an assumed volume for each oxide, which the added thickness mostly repeats.", "note": "This is one small glass. Its step scatters from glass to glass by 0.6 to 1.2 V, depending on the layer, so only the mean of many is a prediction. A state's shares are of its weight inside VASP's PAW spheres, and another division would give other shares.", "zero_of_the_shifts": "The blank only adds HfO₂ to HfO₂, which should shift nothing, yet its vacuum step lies 0.26 ± 0.05 V from that of the stack with no layer, for an unknown cause. So the zero of these shifts is unsure by about that much, and those from the blank were mostly more negative than the measured ones.", "threshold_shift_of_all_cells_V": {"mean": -0.302, "standard_error": 0.073, "cells": 128, "mean_from_the_stack_with_no_layer": -0.037}, "r2SCAN": {"vacuum_step_hafnia_less_silica_eV": -1.251, "slab_gap_eV": 4.327, "highest_filled_state_shares": {"O": 0.97, "Si": 0.01, "Hf": 0.0, "Sc": 0.01, "Gd": 0.02}, "lowest_empty_state_shares": {"O": 0.14, "Si": 0.0, "Hf": 0.75, "Sc": 0.12, "Gd": 0.0}, "threshold_shift_V": -0.293, "largest_force_left_eV_per_angstrom": 0.11, "dopants": {"Gd": {"effective_coordination_number": 4.97, "oxygen_bond_angstrom": 2.317, "share_of_its_oxygens_on_Si": 0.78, "share_of_its_oxygens_on_Hf": 0.56}, "Sc": {"effective_coordination_number": 5.38, "oxygen_bond_angstrom": 2.102, "share_of_its_oxygens_on_Si": 0.4, "share_of_its_oxygens_on_Hf": 0.67}}, "Si_O_Si_bridges": 39, "oxygens_on_one_Si": 18, "O_O_bonds": 0}, "structure_from_the_learned_potentials": {"cell_angstrom": [10.5, 10.5, 29.0], "elements": "O Si Si Si O O O Si O O O O O O O Si O O Si Si O O Si O O Si O O Si O Si O Si O Si O O O Si O O O O O Si Si O O O Si O O O O Si O O Si O O O O O Si O Si O Si Si Si O O O O O Hf O Hf O O Hf Hf Hf Hf Hf O O O Hf O O O O Hf O Hf O O O O O O O O O O O O O Hf O Hf Hf O Hf Hf O O O O Hf Hf O O O Hf O O Hf O Hf Hf Hf O O O Hf O O O O Hf O O O Sc O O O Sc O Sc Sc O Sc O O O O O O Gd Gd Sc", "tags": "11101010011010101100010010001110100001111110111101101010100001010011101011112111111121212122222122121222122212212221111121112221112222112212212111111111111111111111", "positions_angstrom": [[9.81, 5.466, 12.515], [5.786, 8.636, 10.196], [0.688, 0.103, 13.213], [6.634, 8.382, 7.5], [5.385, 1.51, 10.503], [3.826, 2.789, 8.815], [6.347, 9.657, 11.377], [9.465, 2.589, 8.268], [0.504, 2.255, 7.804], [7.676, 5.28, 11.148], [1.577, 9.454, 12.53], [0.215, 10.23, 7.762], [6.122, 1.378, 13.028], [9.564, 5.928, 6.081], [9.332, 7.442, 10.855], [0.152, 10.073, 6.126], [6.466, 7.055, 15.234], [5.227, 4.264, 10.932], [8.408, 1.641, 5.831], [4.251, 2.934, 7.276], [5.741, 6.997, 7.502], [3.973, 10.376, 12.162], [5.97, 5.375, 7.423], [7.142, 5.053, 6.359], [3.47, 2.745, 11.685], [5.689, 0.572, 6.093], [8.088, 7.968, 6.957], [10.138, 7.206, 8.391], [6.546, 7.886, 13.783], [1.089, 5.028, 15.34], [6.277, 5.396, 10.357], [8.391, 1.663, 7.466], [4.417, 2.839, 10.402], [6.766, 9.087, 8.942], [2.854, 0.858, 6.139], [1.548, 0.157, 5.467], [4.211, 0.313, 5.423], [1.278, 1.003, 10.028], [0.177, 7.291, 9.906], [4.23, 8.918, 9.92], [5.929, 6.988, 10.415], [1.876, 5.26, 12.716], [0.632, 3.381, 11.377], [4.683, 4.481, 6.976], [0.654, 4.975, 11.719], [2.634, 0.764, 15.212], [1.45, 10.427, 19.823], [9.416, 2.184, 9.851], [3.076, 2.492, 6.214], [6.631, 5.429, 15.692], [1.258, 8.449, 10.034], [6.43, 4.784, 8.859], [0.792, 5.821, 10.349], [9.149, 4.119, 7.872], [8.623, 6.389, 11.871], [2.651, 0.53, 7.749], [10.062, 10.116, 14.298], [9.586, 7.378, 6.858], [9.504, 0.503, 5.433], [8.792, 3.213, 5.432], [6.974, 1.133, 5.242], [1.715, 1.149, 13.9], [6.045, 9.573, 6.588], [5.446, 0.48, 11.805], [5.433, 1.809, 7.13], [8.686, 4.574, 6.378], [1.467, 0.296, 16.289], [2.147, 5.714, 14.251], [0.137, 1.949, 10.894], [1.196, 0.878, 8.383], [6.236, 4.376, 14.55], [10.424, 8.464, 5.96], [9.336, 3.04, 17.871], [4.853, 2.602, 20.157], [1.306, 2.685, 19.887], [10.117, 9.751, 16.397], [10.134, 1.254, 21.942], [3.007, 4.03, 19.661], [4.935, 7.82, 20.083], [10.135, 0.394, 18.106], [2.741, 3.856, 16.392], [10.031, 4.115, 19.531], [10.216, 9.377, 19.673], [6.654, 9.125, 19.632], [6.634, 5.033, 23.331], [8.167, 5.194, 19.4], [4.885, 8.985, 23.695], [1.346, 5.19, 19.89], [4.885, 7.617, 22.225], [1.08, 2.955, 16.835], [3.129, 3.783, 21.745], [6.634, 6.501, 21.936], [10.137, 3.782, 21.748], [10.133, 5.032, 23.334], [3.132, 1.254, 21.94], [8.226, 1.336, 18.27], [4.881, 3.736, 23.696], [1.386, 8.982, 23.697], [3.313, 0.182, 18.123], [10.133, 6.502, 21.94], [4.961, 10.358, 20.016], [1.386, 3.735, 23.708], [1.383, 0.925, 23.757], [8.384, 0.928, 23.756], [6.439, 10.459, 17.931], [8.38, 6.18, 23.754], [6.641, 3.781, 21.748], [4.885, 0.926, 23.749], [9.11, 2.746, 14.86], [4.884, 2.367, 22.224], [6.641, 9.03, 21.742], [4.902, 1.286, 18.598], [1.383, 7.617, 22.222], [1.382, 6.178, 23.755], [8.384, 7.619, 22.223], [9.85, 3.997, 16.123], [8.363, 2.651, 20.109], [3.658, 10.048, 15.032], [10.222, 0.989, 12.151], [1.379, 7.917, 20.136], [10.134, 10.279, 23.328], [3.146, 9.271, 19.63], [8.19, 5.328, 16.265], [6.961, 9.38, 14.347], [3.135, 6.502, 21.94], [6.636, 10.282, 23.327], [10.136, 9.031, 21.741], [8.304, 10.43, 19.738], [6.645, 3.933, 19.662], [8.49, 7.911, 19.905], [1.383, 2.37, 22.231], [8.386, 2.371, 22.229], [3.133, 10.278, 23.327], [8.389, 3.736, 23.706], [0.114, 8.321, 17.946], [8.346, 0.375, 16.281], [3.133, 5.031, 23.332], [6.637, 1.253, 21.937], [6.495, 7.781, 18.006], [4.885, 6.179, 23.758], [8.387, 8.985, 23.698], [4.771, 6.594, 18.337], [3.133, 9.03, 21.74], [10.279, 5.528, 17.929], [2.972, 5.302, 17.865], [3.412, 8.77, 13.594], [8.698, 8.26, 16.472], [3.507, 2.171, 15.392], [2.343, 7.272, 14.413], [6.958, 9.075, 16.356], [4.902, 5.106, 19.686], [1.582, 1.313, 18.242], [2.618, 9.692, 10.681], [6.539, 2.566, 18.152], [1.428, 6.706, 18.495], [3.385, 2.744, 18.079], [5.662, 5.342, 17.008], [3.459, 4.793, 14.677], [3.186, 7.847, 18.156], [7.769, 7.218, 12.95], [5.087, 7.826, 13.156], [4.659, 3.243, 13.512], [8.152, 0.967, 14.1], [8.658, 6.779, 17.985]]}, "structure_after_r2SCAN": {"cell_angstrom": [10.5, 10.5, 29.0], "elements": "O Si Si Si O O O Si O O O O O O O Si O O Si Si O O Si O O Si O O Si O Si O Si O Si O O O Si O O O O O Si Si O O O Si O O O O Si O O Si O O O O O Si O Si O Si Si Si O O O O O Hf O Hf O O Hf Hf Hf Hf Hf O O O Hf O O O O Hf O Hf O O O O O O O O O O O O O Hf O Hf Hf O Hf Hf O O O O Hf Hf O O O Hf O O Hf O Hf Hf Hf O O O Hf O O O O Hf O O O Sc O O O Sc O Sc Sc O Sc O O O O O O Gd Gd Sc", "tags": "11101010011010101100010010001110100001111110111101101010100001010011101011112111111121212122222122121222122212212221111121112221112222112212212111111111111111111111", "positions_angstrom": [[9.821, 5.419, 12.531], [5.795, 8.592, 10.185], [0.657, -0.017, 13.166], [6.634, 8.382, 7.5], [5.361, 1.46, 10.483], [3.826, 2.789, 8.815], [6.34, 9.613, 11.372], [9.465, 2.589, 8.268], [0.504, 2.255, 7.804], [7.703, 5.232, 11.128], [1.561, 9.35, 12.484], [0.215, 10.23, 7.762], [6.078, 1.323, 13.004], [9.564, 5.928, 6.081], [9.365, 7.39, 10.864], [0.152, 10.073, 6.126], [6.462, 6.97, 15.186], [5.252, 4.206, 10.936], [8.408, 1.641, 5.831], [4.251, 2.934, 7.276], [5.741, 6.997, 7.502], [3.956, 10.308, 12.134], [5.97, 5.375, 7.423], [7.142, 5.053, 6.359], [3.42, 2.717, 11.624], [5.689, 0.572, 6.093], [8.088, 7.968, 6.957], [10.138, 7.206, 8.391], [6.524, 7.806, 13.739], [1.062, 4.948, 15.319], [6.289, 5.358, 10.367], [8.391, 1.663, 7.466], [4.413, 2.806, 10.382], [6.766, 9.087, 8.942], [2.854, 0.858, 6.139], [1.548, 0.157, 5.467], [4.211, 0.313, 5.423], [1.263, 0.968, 10.026], [0.191, 7.212, 9.898], [4.246, 8.869, 9.871], [5.946, 6.953, 10.42], [1.887, 5.208, 12.708], [0.602, 3.303, 11.441], [4.683, 4.481, 6.976], [0.652, 4.905, 11.726], [2.595, 0.682, 15.157], [1.426, 10.266, 19.771], [9.413, 2.171, 9.847], [3.076, 2.492, 6.214], [6.616, 5.342, 15.62], [1.307, 8.339, 10.016], [6.43, 4.784, 8.859], [0.766, 5.719, 10.329], [9.149, 4.119, 7.872], [8.644, 6.335, 11.868], [2.651, 0.53, 7.749], [10.052, 9.978, 14.26], [9.586, 7.378, 6.858], [9.504, 0.503, 5.433], [8.792, 3.213, 5.432], [6.974, 1.133, 5.242], [1.68, 1.047, 13.836], [6.045, 9.573, 6.588], [5.425, 0.426, 11.782], [5.433, 1.809, 7.13], [8.686, 4.574, 6.378], [1.426, 0.223, 16.23], [2.128, 5.65, 14.256], [0.117, 1.89, 10.901], [1.196, 0.878, 8.383], [6.262, 4.324, 14.438], [10.424, 8.464, 5.96], [9.309, 2.906, 17.81], [4.843, 2.431, 20.082], [1.298, 2.53, 19.836], [10.097, 9.645, 16.35], [10.113, 1.074, 21.848], [2.982, 3.887, 19.596], [4.917, 7.653, 20.009], [10.108, 0.27, 18.066], [2.725, 3.752, 16.366], [10.002, 3.965, 19.464], [10.201, 9.229, 19.593], [6.629, 8.978, 19.562], [6.613, 4.853, 23.236], [8.131, 5.011, 19.338], [4.864, 8.805, 23.601], [1.315, 5.023, 19.812], [4.864, 7.437, 22.131], [1.061, 2.889, 16.827], [3.109, 3.602, 21.651], [6.613, 6.32, 21.842], [10.116, 3.602, 21.654], [10.112, 4.851, 23.239], [3.111, 1.073, 21.845], [8.207, 1.198, 18.212], [4.86, 3.556, 23.601], [1.366, 8.801, 23.602], [3.28, 0.05, 18.082], [10.112, 6.321, 21.846], [4.939, 10.191, 19.939], [1.365, 3.555, 23.613], [1.362, 0.744, 23.663], [8.363, 0.748, 23.662], [6.416, 10.327, 17.882], [8.359, 5.999, 23.66], [6.62, 3.6, 21.653], [4.864, 0.746, 23.655], [9.127, 2.673, 14.837], [4.863, 2.187, 22.13], [6.62, 8.85, 21.648], [4.88, 1.129, 18.534], [1.362, 7.436, 22.128], [1.362, 5.998, 23.66], [8.364, 7.438, 22.128], [9.846, 3.914, 16.105], [8.339, 2.472, 20.028], [3.63, 9.972, 14.994], [10.188, 0.883, 12.119], [1.356, 7.759, 20.059], [10.113, 10.098, 23.234], [3.12, 9.122, 19.557], [8.16, 5.218, 16.22], [6.922, 9.298, 14.304], [3.115, 6.322, 21.846], [6.615, 10.102, 23.232], [10.115, 8.851, 21.647], [8.28, 10.256, 19.652], [6.61, 3.761, 19.593], [8.472, 7.747, 19.826], [1.362, 2.189, 22.137], [8.365, 2.191, 22.135], [3.112, 10.098, 23.232], [8.368, 3.556, 23.612], [0.175, 8.241, 17.854], [8.337, 0.273, 16.227], [3.112, 4.85, 23.237], [6.616, 1.072, 21.843], [6.471, 7.635, 17.952], [4.865, 5.998, 23.663], [8.366, 8.805, 23.604], [4.747, 6.447, 18.276], [3.112, 8.85, 21.646], [10.229, 5.399, 17.881], [2.959, 5.176, 17.834], [3.392, 8.685, 13.555], [8.685, 8.175, 16.472], [3.454, 2.09, 15.337], [2.314, 7.212, 14.428], [6.934, 8.975, 16.307], [4.895, 4.936, 19.593], [1.544, 1.182, 18.202], [2.622, 9.634, 10.631], [6.513, 2.416, 18.08], [1.399, 6.573, 18.405], [3.381, 2.62, 18.014], [5.616, 5.235, 16.91], [3.441, 4.741, 14.693], [3.182, 7.712, 18.09], [7.764, 7.163, 12.92], [5.067, 7.722, 13.103], [4.625, 3.206, 13.458], [8.148, 0.913, 14.041], [8.578, 6.626, 17.94]]}, "run_times": ["melt and quench of 2 cells with the learned potential PET-MAD, 64 runs (164 atoms): 2,049 to 6,253 s each on 4 vCPUs (AMD EPYC, Intel Xeon).", "r²SCAN relaxation in VASP, 128 runs (164 atoms): 1,185 to 4,456 s each on 16 vCPUs (AMD EPYC, Intel Xeon).", "HSE06 single point in VASP, 4 runs (164 atoms): 1,251 to 1,996 s each on 16 vCPUs (AMD EPYC, Intel Xeon)."]}